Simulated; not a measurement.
{"formula": "Sc6PtAg5", "space_group": "Immm", "property": "orbital make-up of the electronic states", "method": {"name": "r²SCAN, with Löwdin's projections of the states", "program": "our DFT code", "known_error": "In our tests on 61 crystals, our DFT code and VASP agreed within 0.05 eV on a centre and 1 point on a share nine times in ten, but another choice of orbitals often changes a share by 10 to 60% of itself, and typically moves a centre by 0.1 eV, or by 0.3 for an early metal's d and 0.7 for a metal's p."}, "notes": ["Our DFT code projects the states on free atoms' orbitals, made orthogonal by Löwdin's method, and our own script averages over energy, so counts and shares are approximate.", "A shell's centre is the mean energy of the middle 80% of its filled states, over all its element's atoms, and its marks are the means around their 10% and 90% points. Its count includes its share of the bonds, so a formally empty shell has one too.", "Energies are from the Fermi level, and states are counted down to −12 eV, or −17 for Sc 3d. A shell may have gaps between its marks, so its centre is a mean and needn't be a level. Weight in a distant band can pull a mark far out, and the centre too.", "Densities of states are of both spins, and are converged to about 5%, except beside narrow peaks and in dips. Those at the Fermi level are averaged over about 0.1 eV, so beside a steep edge they take in its tail.", "The rest of the states lies in shells that aren't named, such as most elements' outer s, or in no orbital, as between the atoms. Most metals' empty p shells aren't projected on, so their neighbours' counts and shares take in part of that weight.", "The d shell of Sc is wide enough to take in part of the neighbours' states, so its weight in the filled states and at the Fermi level can be too high.", "These states are calculated without spin–orbit coupling, which would split Pt 5d."], "structure": {"cell": {"a": 4.782, "b": 6.819, "c": 14.333}, "sites": [["Sc", "4g", 0, 0.237, 0], ["Sc", "8l", 0, 0.2572, 0.3388], ["Pt", "2b", 0, 0.5, 0.5], ["Ag", "2c", 0.5, 0.5, 0], ["Ag", "4i", 0, 0, 0.1762], ["Ag", "4j", 0.5, 0, 0.3346]], "relaxed_in": "r²SCAN", "starting_structure": "a calculated one from the Alexandria database"}, "values": {"filled_shells": {"Sc 3d": {"electrons_per_atom": 1.8, "centre_eV": -1.96, "lower_mark_eV": -5.4, "upper_mark_eV": -0.2}, "Pt 5d": {"electrons_per_atom": 9.0, "centre_eV": -3.8, "lower_mark_eV": -4.6, "upper_mark_eV": -2.9}, "Ag 4d": {"electrons_per_atom": 9.7, "centre_eV": -5.39, "lower_mark_eV": -5.9, "upper_mark_eV": -4.6}}, "states_at_the_fermi_level_per_eV_per_atom": 0.66, "mean_states_per_eV_per_atom_in_ranges_from_the_fermi_level": {"−1.5 to 0 eV": 0.55, "−0.3 to 0 eV": 0.68, "0 to 0.3 eV": 0.72, "0 to 1.5 eV": 1.13}, "shares_at_the_fermi_level_percent": {"Sc 3d": 64, "Ag 4d": 4, "Pt 5d": 2, "the rest": 30}, "states_at_the_fermi_level_per_eV_per_atom_of_its_element": {"Sc 3d": 0.85, "Pt 5d": 0.13, "Ag 4d": 0.067}}, "ground_state": {"method": "r²SCAN", "program": "our DFT code", "energy_above_hull_meV_per_atom": 11, "magnetic_order": "none"}, "notes_on_the_results": {"notes": ["Within 1.5 eV of the Fermi level the density of states, per eV and atom and averaged over about 0.1 eV, is highest (1.56) at +0.55 eV. Within 1.5 eV of the Fermi level it is lowest (0.25) at −1.40 eV."]}, "run_times": {"this_property": ["Our DFT code, r²SCAN single point with density of states (12 atoms, 8×8×8 k-mesh, 15×15×15 k-mesh for the density of states): 67 s on 16 vCPUs (AMD EPYC)."]}}